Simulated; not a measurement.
{"formula": "Cs2NaInF6", "space_group": "Fm-3m", "property": "lattice thermal conductivity", "of": {"temperature_K": 300}, "method": {"name": "the phonons' Boltzmann equation with three-phonon, four-phonon and isotope scattering, and wave-like tunnelling between branches, on forces from r²SCAN", "program": "The DFT code, phono3py 4.13 and FourPhonon 1.3, with our own scripts for the force constants", "known_error": "In our test of r²SCAN near 300 K on 7 crystals with such strongly damped phonons, it was typically a factor of 1.4 from the measured value, and mostly too low."}, "notes": ["The conductivity is a mean over directions, for the perfect lattice as it is at 0 K, whether or not that survives to this temperature.", "The force constants were fitted to the forces in 52 randomly displaced supercells, with Born charges found by perturbation theory with r²SCAN.", "The strongest bonds set the cubic forces' share, which says little of a loosely held atom.", "The carriers' medians are weighted by the heat that each mode carries, and that of the free path needn't be the product of the other two. These medians follow whichever modes still carry the heat, so more scattering can raise them.", "Branches are counted from the lowest at each wavevector.", "The phonons' mesh has 729 wavevectors, and a listed mode's share of the heat is that of all its equivalent wavevectors together. The modes nearest Γ also stand for the longer waves that the mesh misses, so their shares, and those of the lowest frequencies, depend on the mesh.", "Tunnelling between branches is in the conductivity, and is left out of the shares of the heat and of the medians.", "Wavevectors q are in the reciprocal axes of the conventional cell.", "The remaining notes are on the crystal's structure and ground state.", "The gap of a halide in r²SCAN is typically 25 to 35% too narrow, by our tests."], "caution": "Some of these results are doubtful; see the notes after them.", "structure": {"cell": {"a": 8.885}, "sites": [["Cs", "8c", 0.25, 0.25, 0.25], ["Na", "4a", 0, 0, 0], ["In", "4b", 0.5, 0.5, 0.5], ["F", "24e", 0.2644, 0, 0]], "relaxed_in": "r²SCAN", "starting_structure": "a measured one from the Crystallography Open Database"}, "values": {"conductivity_W_per_m_K": 1.4, "isotopically_pure_conductivity_W_per_m_K": 1.4, "conductivity_in_100_nm_grains_W_per_m_K": 1.1, "frequency_below_which_heat_is_carried_in_100_nm_grains_cm-1": {"50%": 43, "90%": 122}, "percent_of_heat_by_the_lowest_three_branches_in_100_nm_grains": 81, "lattice_thermal_diffusivity_mm2_per_s": 0.66, "isochoric_heat_capacity_MJ_per_m3_K": 2.15, "heat_carriers": {"median_free_path_nm": 17, "median_speed_km_per_s": 2.0, "median_lifetime_ps": 7.1, "percent_of_heat_capacity_that_carries_half_the_heat": 0.63}, "frequency_below_which_heat_is_carried_cm-1": {"50%": 37, "90%": 100}, "percent_of_heat_by_frequency_cm-1": {"0 to 25": 23, "25 to 50": 49, "50 to 75": 15, "75 to 100": 3, "100 to 125": 3, "125 to 150": 1, "150 to 175": 1, "175 to 200": 1, "200 to 225": 1, "over 225": 5}, "percent_of_heat_by_branch": {"1": 26, "2": 31, "3": 28, "4": 1, "5": 1, "6": 2, "7 to 30": 11}, "modes_that_carry_the_most_heat": [{"branch": 3, "at": "q = (1/9, 1/9, 1/9)", "equivalent_wavevectors": 8, "frequency_cm-1": 27, "speed_km_per_s": 3.6, "lifetime_ps": 18, "percent_of_heat": 8.9}, {"branch": 1, "at": "q = (1/9, 1/9, 1/9)", "equivalent_wavevectors": 8, "frequency_cm-1": 15, "speed_km_per_s": 2.0, "lifetime_ps": 39, "percent_of_heat": 5.8}, {"branch": 2, "at": "q = (1/9, 1/9, 1/9)", "equivalent_wavevectors": 8, "frequency_cm-1": 15, "speed_km_per_s": 2.0, "lifetime_ps": 39, "percent_of_heat": 5.8}, {"branch": 2, "at": "q = (2/9, 0, 0)", "equivalent_wavevectors": 6, "frequency_cm-1": 18, "speed_km_per_s": 2.1, "lifetime_ps": 41, "percent_of_heat": 4.9}, {"branch": 1, "at": "q = (2/9, 0, 0)", "equivalent_wavevectors": 6, "frequency_cm-1": 18, "speed_km_per_s": 2.1, "lifetime_ps": 41, "percent_of_heat": 4.9}, {"branch": 3, "at": "q = (2/9, 2/9, 0)", "equivalent_wavevectors": 12, "frequency_cm-1": 43, "speed_km_per_s": 3.2, "lifetime_ps": 10, "percent_of_heat": 4.7}, {"branch": 3, "at": "q = (1/3, 1/9, 1/9)", "equivalent_wavevectors": 24, "frequency_cm-1": 48, "speed_km_per_s": 3.0, "lifetime_ps": 6.2, "percent_of_heat": 4.6}, {"branch": 2, "at": "q = (2/9, 2/9, 0)", "equivalent_wavevectors": 12, "frequency_cm-1": 26, "speed_km_per_s": 2.1, "lifetime_ps": 20, "percent_of_heat": 3.8}], "heat_capacity_weighted_anharmonic_linewidth_percent_of_frequency": 5.3, "cubic_forces_at_classical_thermal_displacements_percent_of_harmonic": 27, "four_phonon_percent_of_heat_carrying_phonons_scattering": 13, "tunnelling_percent_of_conductivity": 12}, "ground_state": {"method": "r²SCAN", "program": "dft", "energy_above_hull_meV_per_atom": 0, "magnetic_order": "none"}, "notes_on_the_results": {"notes": ["The conductivity would be 15% higher without four-phonon scattering, and unchanged in the relaxation-time approximation.", "Our own correction for the longest sound waves, which phono3py's mesh samples poorly, gives 14% of the conductivity.", "The grains' walls are taken to scatter every phonon. The conductivity in grains includes 0.18 W/(m K) of tunnelling, which was calculated again with the walls' scattering added to the modes' widths.", "Tunnelling isn't calculated again for the mean values without four-phonon scattering and with one isotope of each element, but is held at 0.18 W/(m K).", "By the fitted force constants, the lowest optical mode at Γ is 76 cm⁻¹, with 100% of its kinetic energy on Cs; and the lowest mode of the waves that double the cell, at L, is 51 cm⁻¹, moving the atoms mostly across the wavevector, with 64% of its kinetic energy on Cs, 20% on In and 15% on F. A mode can be low because its atoms are heavy, so these shares needn't show which atom is held most loosely.", "At 300 K its phonons are strongly damped. Heat then also shifts their frequencies, which is left out, and can change the value by a third or more.", "A separate calculation of its harmonic spectrum, by frozen waves, found no imaginary mode at its own wavevectors."]}, "run_times": {"this_property": ["Drawing of randomly displaced supercells: 1 s on 4 vCPUs (AMD EPYC).", "r²SCAN single point, 46 runs: from 9 s (30 atoms, 4 k-points) to 21 s (50 atoms, 4 k-points) on 4 vCPUs (AMD EPYC), summing to 12 min.", "r²SCAN single point, 10 runs (50 atoms): from 6 s to 11 s (both of those: 2×2×2 k-mesh) on 16 vCPUs (AMD EPYC), summing to 94 s.", "r²SCAN DFPT permittivity and Born charges with their ground state (10 atoms, 4×4×4 k-mesh, further k-points of its own for the field's response): 18 s on 4 vCPUs (AMD EPYC).", "phono3py and FourPhonon, phonon Boltzmann transport with three-phonon scattering and randomly sampled four-phonon processes, after a fit of force constants to given forces (10 atoms, 729 three-phonon q-points): 44 s on 16 vCPUs (AMD EPYC).", "Together these used 87 vCPU-minutes."]}}